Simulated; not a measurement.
{"formula": "Li2NpMoO6", "space_group": "R3", "property": "band gap", "method": {"name": "HSE06, without phonons or spin–orbit coupling", "program": "dft", "known_error": "We have no test on such magnets, and in our tests on four magnetic dioxides of actinides HSE06 missed the measured gap by 0.3 eV on average."}, "notes": ["Whether the gap is direct is judged in the zone of the magnetic cell, which is twice as large as the crystal's primitive cell and folds its bands.", "Spin–orbit coupling, which is left out, splits a partly filled f shell, and may change this gap markedly.", "The remaining notes are on the crystal's structure and ground state.", "A partly filled 5f shell has several states in r²SCAN, and a calculation can end in one that is up to 0.1 eV per atom above the lowest, with another gap and another ranking of the magnetic orders.", "The ground state's moments on neptunium are the spins alone, without the orbital moments that spin–orbit coupling brings. The real moments on neptunium, and their order, may be quite different, or they may vanish.", "r²SCAN puts the filled 5f levels of neptunium too high and the empty ones too low, so the real gap may be much wider than r²SCAN's, as it was by 1.5 to 2 eV in our tests of three dioxides.", "r²SCAN can choose the wrong magnetic order, or give one to a crystal that really has none."], "structure": {"cell": {"a": 5.264, "c": 14.245}, "sites": [["Li", "3a", 0, 0, 0], ["Li", "3a", 0, 0, 0.4874], ["Np", "3a", 0, 0, 0.7103], ["Mo", "3a", 0, 0, 0.2063], ["O", "9b", 0.0213, 0.7064, 0.2725], ["O", "9b", 0.0428, 0.381, 0.782]], "relaxed_in": "r²SCAN", "starting_structure": "a calculated one from the Alexandria database"}, "values": {"band_gap_eV": 2.41, "gap_type": "direct", "least_direct_gap_eV": 2.41, "band_gap_with_spin_orbit_eV": null}, "ground_state": {"method": "r²SCAN", "program": "dft", "energy_above_hull_meV_per_atom": 145, "band_gap_eV": 0.93, "band_gap_with_spin_orbit_eV": 0.8, "magnetic_order": "antiferromagnetic"}, "notes_on_the_results": {"notes": ["HSE06 with spin–orbit coupling isn't set up here for magnets. The change that the coupling makes in r²SCAN would leave a gap of 2.28 eV, but what it does to this partly filled shell there needn't hold in HSE06."]}, "run_times": {"this_property": ["HSE06 single point with band energies, with its SCF unconverged, 2 runs (20 atoms, 32 k-points, bands at 1 k-point, spin-polarised): 82 s to 2.5 min each on 16 vCPUs (Intel Xeon).", "PBEsol+U single point, 2 runs (20 atoms, 12 k-points, spin-polarised): 50 s to 2.2 min each on 4 vCPUs (Intel Xeon).", "PBEsol+U single point (20 atoms, 12 k-points, spin-polarised): 28 s on 16 vCPUs (Intel Xeon).", "PBEsol+U search for the lowest filling of the orbitals (20 atoms, 12 k-points, spin-polarised, light settings): 6.5 min on 4 vCPUs (Intel Xeon).", "HSE06 single point with band energies (20 atoms, 32 k-points, bands at 1 k-point, spin-polarised): 6.1 min on 16 vCPUs (Intel Xeon).", "Together these used 3.4 vCPU-hours."]}}